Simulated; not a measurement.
{"formula": "CaGa2Br6", "space_group": "R3", "property": "band gap", "method": {"name": "HSE06, without phonons or spin–orbit coupling, but for the values that name the coupling", "program": "dft"}, "notes": ["Coordinates of k are in the reciprocal axes of the conventional cell."], "structure": {"cell": {"a": 6.788, "c": 21.608}, "sites": [["Ca", "3a", 0, 0, 0], ["Ga", "3a", 0, 0, 0.2784], ["Ga", "3a", 0, 0, 0.3876], ["Br", "9b", 0.009, 0.3276, 0.0916], ["Br", "9b", 0.0087, 0.6822, 0.9082]], "relaxed_in": "r²SCAN+rVV10", "starting_structure": "a guess, made by putting other elements into a known structure and scaling its cell"}, "values": {"band_gap_eV": 4.09, "gap_type": "indirect", "valence_top_at": "zone-boundary point k = (0, 0.5, 1)", "conduction_bottom_at": "zone-boundary point k = (0, 0, 1.5)", "least_direct_gap_eV": 4.18, "least_direct_gap_at": "zone-boundary point k = (0, 0, 1.5)", "band_gap_with_spin_orbit_eV": 4.07}, "ground_state": {"method": "r²SCAN+rVV10", "program": "dft", "energy_above_hull_meV_per_atom": 5, "band_gap_eV": 3.49, "magnetic_order": "none"}, "notes_on_the_results": {"notes": ["The gap with spin–orbit coupling is HSE06's, less the 0.02 eV that the coupling takes from the gap in r²SCAN on this structure."], "on_the_method": {"known_error": "In our tests on ten ionic halides to which it gave 4 to 6 eV, HSE06 was 1.1 to 2.6 eV narrower than the measured band gap."}}, "run_times": {"this_property": ["HSE06 single point with band energies (9 atoms, 25 k-points, bands at 4 k-points): 33 s on 16 vCPUs (Intel Xeon).", "r²SCAN single point, 2 runs (9 atoms): 9 s (50 k-points) and 14 s (196 k-points) on 4 vCPUs (Intel Xeon).", "r²SCAN single point with band energies, 2 runs (9 atoms, 50 k-points): 10 s (bands at 12 k-points) and 18 s (bands at 37 k-points) on 4 vCPUs (Intel Xeon).", "r²SCAN+SOC single point with band energies (9 atoms, 50 k-points, with a search for the band edges over many further k-points): 22 s on 16 vCPUs (Intel Xeon).", "Together these used 18 vCPU-minutes.", "Of these, the runs added for a study of the band edges with spin–orbit coupling (methods run: r²SCAN, r²SCAN+SOC) used 9.3 vCPU-minutes.", "A calculation may also rest on runs that weren't added for it."]}}